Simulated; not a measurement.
{"formula": "Y6Pt2AsSe3", "space_group": "C2/m", "property": "Bader charges", "method": {"name": "r²SCAN, with Bader's analysis of the density", "program": "our DFT code", "known_error": "In our tests on over 100 crystals, our DFT code's and VASP's mean charges of an element differed by 0.01 e in the median, and by about 0.3 e at most, in perchlorates, where our DFT code's match a calculation with all the electrons."}, "notes": ["A Bader charge is not an oxidation state: in a salt it's usually smaller, and in an alloy it also counts how the atoms share the space.", "Our own script averages the atoms' charges, and gives any maximum of the density on a bond between two like atoms of a non-metal or metalloid to those atoms.", "Electrons between the atoms, as in an electride, count as an atom's unless the density has a maximum there.", "The values leave out spin–orbit coupling."], "caution": "The crystal's structure or ground state is in some doubt; see the notes after the results.", "values": {"mean_charges_e": {"Y": 1.8, "Pt": -2.23, "As": -1.88, "Se": -1.49}, "mean_basin_volumes_Å3": {"Y": 15.6, "Pt": 34.6, "As": 33.1, "Se": 32.9}}, "structure": {"cell": {"a": 18.292, "b": 4.046, "c": 8.302, "beta": 106.36}, "sites": [["Y", "4i", 0.1657, 0, 0.5875], ["Y", "4i", 0.1666, 0, 0.1179], ["Y", "4i", 0.491, 0, 0.7525], ["Pt", "4i", 0.3271, 0, 0.6429], ["As", "2a", 0, 0, 0], ["Se", "2c", 0, 0, 0.5], ["Se", "4i", 0.3386, 0, 0.1499]], "relaxed_in": "r²SCAN", "starting_structure": "a calculated one from the Alexandria database"}, "ground_state": {"method": "r²SCAN", "program": "our DFT code", "energy_above_hull_meV_per_atom": 47, "magnetic_order": "ferromagnetic", "kind_of_order_is_decided_in_this_method": false}, "notes_on_the_results": {"notes": ["The remaining notes are on the crystal's structure and ground state.", "The magnetic order is undecided, since the lowest states are too close to rank with confidence. DFT often gives a metal weak moments that the real one lacks, so this one's may not be real."]}, "run_times": {"this_property": ["Our DFT code, r²SCAN single point with Bader charges (12 atoms, 288 k-points, spin-polarised): 73 s on 16 vCPUs (AMD EPYC)."]}}